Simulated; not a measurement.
{"material": "amorphous Sn₅₈In₂₄Mg₁₈ oxide", "nominal_atomic_percent": {"In": 8.89, "Mg": 6.67, "O": 62.96, "Sn": 21.48}, "how_its_cells_were_made": "The learned potential PET-MAD-S 1.6 cooled 6 melts of about 99 atoms (starting temperature 3400 to 3800 K) at 75 to 250 K/ps, with its pressure corrected to DFT's, to 45% of their starting temperature, and then to 300 K in a few ps. VASP, in r²SCAN+rVV10 without spin, then relaxed each glass's atoms and volume at 0 K. Springs kept the hot anions from pairing. So fast a quench leaves more disorder than a real glass has, and the composition may really crystallise or unmix.", "cell": "Number 6 of 6. One cell's values scatter about the glass's.", "atoms_in_the_cell": {"In": 8, "Mg": 7, "O": 61, "Sn": 21}, "structure": {"method": "A learned potential's quench, last relaxed in r²SCAN+rVV10 by our DFT code.", "cubic_cell_side_angstrom": 10.75, "positions_angstrom": {"In": [[9.95, 6.03, 6.82], [5.81, 8.64, 2.65], [0.19, 2.48, 3.57], [6.68, 5.78, 4.57], [2.41, 9.58, 3.36], [6.92, 5.84, 0.3], [8.43, 3.3, 6.15], [9.79, 8.98, 8.31]], "Mg": [[7.15, 6.35, 7.75], [8.91, 4.17, 2.22], [4.98, 8.8, 6.02], [10.14, 9.25, 2.27], [8.06, 0.71, 2.58], [5.3, 0.71, 4.0], [7.15, 0.14, 7.68]], "O": [[0.99, 0.39, 4.4], [8.35, 10.22, 9.08], [1.53, 5.4, 5.32], [8.51, 9.97, 6.46], [3.89, 8.08, 3.21], [9.34, 2.26, 2.1], [5.09, 3.53, 8.52], [7.35, 7.46, 3.44], [3.79, 3.03, 2.57], [8.17, 7.75, 0.27], [0.37, 9.59, 6.84], [0.76, 1.46, 6.92], [9.21, 10.54, 1.02], [5.43, 7.14, 1.13], [3.08, 9.91, 5.56], [3.93, 5.03, 0.68], [6.56, 7.48, 6.08], [10.43, 7.28, 2.08], [3.19, 1.11, 7.9], [0.38, 2.93, 10.08], [1.02, 6.96, 7.36], [0.16, 5.67, 9.63], [4.69, 5.3, 3.44], [9.64, 7.22, 5.08], [1.11, 1.79, 1.76], [3.36, 6.06, 8.89], [1.19, 9.73, 1.69], [3.73, 0.34, 2.89], [4.38, 1.65, 5.48], [6.1, 0.95, 9.65], [7.04, 2.15, 7.33], [6.41, 3.65, 5.06], [10.03, 3.98, 7.42], [6.13, 9.73, 4.52], [0.11, 8.5, 10.07], [9.15, 9.96, 3.88], [8.71, 2.31, 10.01], [7.7, 4.55, 8.93], [6.48, 1.82, 2.95], [5.43, 10.11, 7.39], [1.26, 8.12, 4.34], [8.01, 5.31, 6.18], [3.04, 2.45, 10.36], [5.95, 6.46, 9.28], [3.09, 9.0, 8.92], [9.37, 1.88, 4.98], [2.02, 5.58, 2.78], [1.98, 2.75, 4.64], [8.95, 5.11, 0.52], [2.24, 3.86, 8.18], [2.87, 7.71, 0.46], [10.23, 4.53, 3.59], [5.6, 9.18, 10.01], [3.54, 7.35, 6.4], [3.41, 10.73, 0.12], [0.78, 0.36, 9.83], [7.17, 4.88, 2.64], [3.93, 4.48, 6.03], [8.88, 7.18, 8.19], [6.75, 10.17, 1.71], [6.19, 3.71, 0.43]], "Sn": [[1.87, 8.41, 6.25], [2.99, 4.38, 4.17], [5.26, 3.04, 6.56], [1.84, 9.41, 10.57], [1.56, 1.97, 8.75], [5.73, 3.55, 2.42], [7.93, 8.61, 4.98], [4.41, 7.56, 9.85], [0.32, 6.37, 3.79], [3.04, 1.51, 1.42], [4.46, 10.64, 9.03], [10.13, 0.11, 5.56], [3.58, 4.25, 9.71], [10.01, 6.86, 0.15], [6.8, 2.79, 9.47], [3.62, 6.51, 1.96], [2.56, 5.63, 7.09], [10.25, 1.41, 0.43], [2.46, 1.1, 5.84], [9.64, 4.14, 9.43], [7.47, 9.65, 10.72]]}}, "density": {"method": "The volume that VASP's r²SCAN+rVV10 gave after the learned potential's quench.", "known_error": "It was 4% from the measured density (root mean square) in 45 oxide glasses and dense films.", "g_per_cm3": 6.09}, "thermal_conductivity": {"method": "Calculated by the harmonic theory of Allen and Feldman, in r²SCAN+rVV10 without spin, by our plane-wave PAW DFT code. That relaxed the cell's atoms again at its volume, to 0.003 eV/Å, and found its force constants by perturbation theory, at 500 eV and Γ. They were interpolated to 4×4×4 wavevectors, with the long-ranged forces of the Born charges. A mode's diffusivity sums its couplings to the others by the heat flux, and we gave that sum's delta function a Gaussian's standard deviation of 1.2 meV, which is four spacings of the lower half of the modes. The modes have Bose–Einstein statistics, and the structure is frozen at every temperature. Anharmonicity, the long free paths of sound waves, any electrons' heat and a film's interfaces are left out.", "known_error": "It usually reads low, and it failed its check on films. For about 55 bulk oxide glasses at room temperature, it gave a median 0.8 of the measured value, and 0.65 to 1.1 for eight in ten. About a quarter of those were measured as diffusivities, which we multiplied by our own heat capacities. For 19 oxide and nitride films the median was 0.8 too, but that range was 0.5 to 1.6, and it predicted the changes between one laboratory's films no better than assuming none. In–Zn and In–Ga–Zn oxides read 0.45 to 0.75, and no oxide of Hf or Zr could be checked. Other temperatures are nearly unchecked, and the cold values can be much lower still, as Si₃N₄'s was at 100 K.", "at_300_k_w_per_m_k": 0.799, "along_x_y_and_z_at_300_k_w_per_m_k": [0.728, 0.882, 0.786], "by_temperature_w_per_m_k": {"100 K": 0.425, "150 K": 0.572, "200 K": 0.675, "250 K": 0.748, "300 K": 0.799, "400 K": 0.861, "500 K": 0.896, "600 K": 0.916}}, "dielectric_response": {"method": "Perturbation theory in r²SCAN+rVV10 by our DFT code, on a shifted 2×2×2 mesh, with the ions' part from the harmonic modes at Γ. One soft mode can dominate that part in a cell.", "known_error": "These weren't themselves checked against measurements. In 356 oxide cells both constants were a median 2% above those of a method in VASP, whose static constant erred by about 25% against measured oxides. That one was 1.6 to 1.8 times too high for five of nine films with much La or Zr, and only 0.4 to 0.6 of the four highest measured constants, those of Nb₂O₅, SrTa₂O₆, LaLuO₃ and a bismuth borate.", "electronic_dielectric_constant": 4.01, "static_dielectric_constant": 14.6, "mean_born_charges_e": {"In": 3.23, "Mg": 2.11, "O": -2.04, "Sn": 4.0}}, "notes_on_the_results": {"remarks": ["1 of the 6 melts showed Bragg peaks at first, and ended amorphous only when cooled again, faster."]}, "run_times": ["r²SCAN+rVV10 relaxation, perturbation theory with a field and Allen–Feldman sums in our DFT code (97 atoms): 546 s on 16 vCPUs (AMD EPYC)."]}